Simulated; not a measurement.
{"formula": "Hf3Cu8", "space_group": "Pnma", "property": "relaxed structure and formation energy", "method": {"name": "r²SCAN", "program": "dft", "known_error": "On alloys and other crystals with few anions or none in our tests, it missed measured formation enthalpies by 0.05 eV per atom and volumes by 1.5% on average. Its competing phases and elements may have used any of our builds. Put on one zero, their energies agreed within 0.13 meV per atom in nine of ten, but about one magnetic run in fifty ended in another state."}, "notes": ["A learned potential took the relaxation's first steps, and DFT finished it. No distortion of lower symmetry was looked for, except any that an order of spins or orbitals brings, so the crystal may be unstable against one.", "The values with spin–orbit coupling rest on a further run, with no atom moved. All the others leave it out.", "The hull is built from a list of measured and predicted phases of these elements, in the same method. Most of those were relaxed by a learned potential and then loosely by DFT, which in a few left the potential's cell as it was.", "In our tests the cohesive energies of 22 transition metals missed by 0.4 eV per atom on average, and a compound carries its elements' errors in proportion.", "The states at the Fermi level are averaged over about 0.1 eV.", "A label such as Hf1 counts that element's sites, in the structure's order.", "The formation energy is relative to hcp Hf and fcc Cu.", "Our list of phases has no other structure of this formula, so none was compared."], "structure": {"cell": {"a": 7.751, "b": 8.074, "c": 9.871}, "sites": [["Hf", "4c", 0.0402, 0.25, 0.048], ["Hf", "8d", 0.0627, 0.5536, 0.6409], ["Cu", "4c", 0.1305, 0.25, 0.7655], ["Cu", "4c", 0.1766, 0.25, 0.5171], ["Cu", "4c", 0.2164, 0.25, 0.2747], ["Cu", "4c", 0.3836, 0.25, 0.9027], ["Cu", "8d", 0.1211, 0.5784, 0.1601], ["Cu", "8d", 0.199, 0.5001, 0.9074]], "relaxed_in": "r²SCAN", "before_relaxation": {"source": "a measured one from the Crystallography Open Database", "space_group": "Pnma", "cell": {"a": 7.811, "b": 8.101, "c": 9.947}, "sites": [["Hf", "4c", 0.0404, 0.25, 0.0467], ["Hf", "8d", 0.0625, 0.5541, 0.6402], ["Cu", "4c", 0.1307, 0.25, 0.7655], ["Cu", "4c", 0.1772, 0.25, 0.5168], ["Cu", "4c", 0.2145, 0.25, 0.2735], ["Cu", "4c", 0.3834, 0.25, 0.9033], ["Cu", "8d", 0.1209, 0.576, 0.1601], ["Cu", "8d", 0.1989, 0.501, 0.9064]]}}, "values": {"formation_energy_eV_per_atom": -0.173, "energy_above_hull_meV_per_atom": 1, "cohesive_energy_eV_per_atom": 4.74, "band_gap_eV": 0.0, "states_at_fermi_level_per_eV_per_atom": 0.57, "unenhanced_sommerfeld_coefficient_mJ_per_K2_per_mol_of_atoms": 1.33, "density_g_per_cm3": 11.22, "volume_Å3_per_atom": 14.04, "magnetic_order": "none", "formation_energy_with_spin_orbit_eV_per_atom": -0.174, "band_gap_with_spin_orbit_eV": 0.0, "states_at_fermi_level_with_spin_orbit_per_eV_per_atom": 0.57, "dimensions_of_bonding": 3, "is_polar": false, "nearest_neighbours_Å": {"Cu–Cu": 2.38, "Hf–Cu": 2.62}, "neighbours": {"Hf1": "13 Cu at 2.62 to 3.06 Å and 4 Hf (2 at 3.55 and 2 at 3.58 Å)", "Hf2": "12 Cu at 2.65 to 2.99 Å and 4 Hf at 3.07 to 3.58 Å", "Cu1": "9 Cu at 2.38 to 2.59 Å and 3 Hf (2 at 2.79 and 1 at 2.88 Å) [icosahedron]", "Cu2": "7 Cu at 2.40 to 2.52 Å and 5 Hf (2 at 2.88, 1 at 2.89 and 2 at 2.90 Å) [icosahedron]", "Cu3": "5 Cu (1 at 2.41, 2 at 2.49 and 2 at 2.98 Å) and 6 Hf at 2.62 to 3.06 Å", "Cu4": "7 Cu at 2.38 to 2.77 Å and 5 Hf (2 at 2.85, 2 at 2.87 and 1 at 3.02 Å) [icosahedron]", "Cu5": "9 Cu at 2.50 to 2.98 Å and 4 Hf at 2.65 to 2.94 Å", "Cu6": "7 Cu at 2.48 to 2.88 Å and 5 Hf at 2.74 to 2.99 Å"}, "lowest_mixture_of_other_formulas": [{"formula": "Hf2Cu7", "space_group": "C2/m", "share_of_atoms": 0.734, "formation_energy_eV_per_atom": -0.168, "structure_is_by_analogy": true}, {"formula": "Hf7Cu10", "space_group": "Cmce", "share_of_atoms": 0.267, "formation_energy_eV_per_atom": -0.19, "structure_is_from": "the Materials Project"}], "energy_above_that_mixture_meV_per_atom": 1}, "measured": ["Measured at an unlisted temperature: a = 7.811 Å, b = 8.101 Å and c = 9.947 Å (Bsenko, Acta Crystallographica B 32, 2220, 1976; COD 2106896). The relaxed volume is 1.9% smaller. In the measured cell, the relaxed fractional coordinates put every atom within 0.02 Å of its measured place.", "Measured: volume 14.31 Å³/atom (diffraction)."], "notes_on_the_results": {"notes": ["The relaxed crystal is itself among the listed phases, one from the Materials Project, and the Materials Project or the COD lists a sample in its space group.", "No lower state came from starting with parallel or opposed spins."]}, "run_times": {"relaxation_and_ground_state": ["The learned potential PET-MAD, first guess at the structure, which DFT may not use (44 atoms): 10 s on 4 vCPUs (AMD EPYC).", "r²SCAN single point, 13 runs: from 15 s (44 atoms, 64 k-points, light settings) to 4.3 min (44 atoms, 72 k-points, spin-polarised, light settings) on 16 vCPUs, summing to 22 min.", "r²SCAN relaxation (44 atoms, 72 k-points, 4 steps): 61 s on 16 vCPUs (Intel Xeon).", "r²SCAN single point with band energies (44 atoms, 72 k-points, bands at 93 k-points): 2.3 min on 16 vCPUs (Intel Xeon).", "r²SCAN single point with density of states (44 atoms, 36 k-points, 288-point k-mesh for the density of states): 46 s on 16 vCPUs (AMD EPYC).", "r²SCAN+SOC single point with density of states (44 atoms, 36 k-points, 288-point k-mesh for the density of states): 6.4 min on 16 vCPUs (Intel Xeon).", "Together these used 8.7 vCPU-hours."]}}